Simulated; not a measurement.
{"formula": "Sr2Zn4AlSn3", "space_group": "P-4m2", "property": "electric field gradients and quadrupole couplings", "method": {"name": "r²SCAN", "program": "dft", "known_error": "In our tests on 74 crystals, 83 quadrupole couplings of various elements lay typically 10% from the measured ones, and within 25% four times in five, though small ones can be far off."}, "notes": ["The gradients are for atoms at rest. Vzz is the tensor's principal value of largest size. A coupling is the size of eQVzz/h, for the isotope's tabulated quadrupole moment Q (Stone, IAEA, INDC(NDS)-0833, 2021). A site's number counts its element's sites in the structure's order.", "Spin–orbit coupling is left out, which can move the gradients at and beside Sn. In our tests it moved some heavy elements' by next to nothing, and Bi's in Bi₂Se₃ by over half."], "values": {"sites": {"Sr": {"Vzz_1e21_V_per_m2": 2.15, "asymmetry": 0.53, "isotope": "87Sr", "quadrupole_coupling_size_MHz": 15.8, "highest_NQR_line_MHz": 2.58}, "Zn1": {"Vzz_1e21_V_per_m2": -2.61, "asymmetry": 0.0, "isotope": "67Zn", "quadrupole_coupling_size_MHz": 7.71, "highest_NQR_line_MHz": 2.31}, "Zn2": {"Vzz_1e21_V_per_m2": -2.95, "asymmetry": 0.0, "isotope": "67Zn", "quadrupole_coupling_size_MHz": 8.7, "highest_NQR_line_MHz": 2.61}, "Zn3": {"Vzz_1e21_V_per_m2": 1.79, "asymmetry": 0.79, "isotope": "67Zn", "quadrupole_coupling_size_MHz": 5.27, "highest_NQR_line_MHz": 1.44}, "Al": {"Vzz_1e21_V_per_m2": -2.92, "asymmetry": 0.0, "Vzz_axis": "along c", "isotope": "27Al", "quadrupole_coupling_size_MHz": 10.3, "highest_NQR_line_MHz": 3.1}, "Sn1": {"Vzz_1e21_V_per_m2": -13.6, "asymmetry": 0.0}, "Sn2": {"Vzz_1e21_V_per_m2": 0.65, "asymmetry": 0.26}}}, "structure": {"cell": {"a": 4.506, "c": 11.42}, "sites": [["Sr", "2g", 0, 0.5, 0.2486], ["Zn", "1a", 0, 0, 0], ["Zn", "1b", 0.5, 0.5, 0], ["Zn", "2g", 0, 0.5, 0.6335], ["Al", "1c", 0.5, 0.5, 0.5], ["Sn", "1d", 0, 0, 0.5], ["Sn", "2g", 0, 0.5, 0.8648]], "relaxed_in": "r²SCAN", "starting_structure": "a calculated one from the Alexandria database"}, "ground_state": {"method": "r²SCAN", "program": "dft", "energy_above_hull_meV_per_atom": 11, "magnetic_order": "none"}, "notes_on_the_results": {"notes": ["By Löwdin's projections, Al's p orbital along the axis of Vzz holds 1.07 electrons, and the two across it 0.73 each on average. These counts move charge from anions to cations, so they compare only between sites with like neighbours, and to about 0.03 electron. In our tests such counts followed large changes of a gradient, but not always those of about 10%.", "At Sr, Zn1, Zn2, Zn3, Sn1 and Sn2, a coarser mesh of k-points may change the gradient by up to a quarter, or by 0.04 × 10²¹ V/m² where it is small."]}, "run_times": {"this_property": ["r²SCAN single point with electric field gradients (10 atoms, 1,620 k-points): 32 s on 16 vCPUs (AMD EPYC).", "r²SCAN single point with electric field gradients (10 atoms, 784 k-points): 59 s on 4 vCPUs (AMD EPYC).", "r²SCAN single point (10 atoms, 384 k-points): 50 s on 4 vCPUs (AMD EPYC).", "Together these used 16 vCPU-minutes."]}}